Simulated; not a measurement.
{"formula": "Cs2RbSb2Cl9", "space_group": "P-3m1", "property": "Bader charges", "method": {"name": "r²SCAN+rVV10, with Bader's analysis of the density", "program": "our DFT code", "known_error": "In our tests on over 100 crystals, our DFT code's and VASP's mean charges of an element differed by 0.01 e in the median, and by about 0.3 e at most, in perchlorates, where our DFT code's match a calculation with all the electrons."}, "notes": ["Sites are numbered by element in the order of the structure's list, and are given only where an element's atoms differ by 0.05 e or more.", "A Bader charge is not an oxidation state: in a salt it's usually smaller, and in an alloy it also counts how the atoms share the space.", "Our own script averages the atoms' charges, and gives any maximum of the density on a bond between two like atoms of a non-metal or metalloid to those atoms.", "The values leave out spin–orbit coupling.", "The remaining notes are on the crystal's structure and ground state.", "The gap of a halide in r²SCAN+rVV10 is typically 25 to 35% too narrow, by our tests.", "With spin–orbit coupling a gap in r²SCAN+rVV10 is usually too narrow, so it needn't be nearer the real one than the gap without."], "structure": {"cell": {"a": 7.441, "c": 9.245}, "sites": [["Cs", "2d", "1/3", "2/3", 0.3326], ["Rb", "1a", 0, 0, 0], ["Sb", "2d", "1/3", "2/3", 0.8096], ["Cl", "3e", 0.5, 0, 0], ["Cl", "6i", 0.1694, 0.8306, 0.6629]], "relaxed_in": "r²SCAN+rVV10", "starting_structure": "a calculated one, made by putting other elements into a structure from the Materials Project or the Crystallography Open Database and relaxing it with the learned potential PET-OMat"}, "values": {"mean_charges_e": {"Cs": 0.88, "Rb": 0.9, "Sb": 1.67, "Cl": -0.67}, "charges_of_unlike_sites_e": {"Cl1": -0.71, "Cl2": -0.65}, "mean_basin_volumes_Å3": {"Cs": 37.8, "Rb": 31.8, "Sb": 18.0, "Cl": 33.2}}, "ground_state": {"method": "r²SCAN+rVV10", "program": "our DFT code", "energy_above_hull_meV_per_atom": 6, "magnetic_order": "none"}, "run_times": {"this_property": ["Our DFT code, r²SCAN+rVV10 single point with Bader charges (14 atoms, 100 k-points): 21 s on 4 vCPUs (Intel Xeon)."]}}